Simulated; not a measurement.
{"formula": "TlTiVF6", "space_group": "C2/c", "property": "relaxed structure and formation energy", "method": {"name": "r²SCAN+U (U = 1.4 eV on Ti and 1 eV on V)", "program": "our DFT code", "known_error": "On oxides and halides with a U in our tests, it missed measured formation enthalpies by 0.03 eV per atom and volumes by 1% on average."}, "notes": ["A learned potential took the relaxation's first steps, and DFT finished it. No distortion of lower symmetry was looked for, except any that an order of spins or orbitals brings, so the crystal may be unstable against one.", "The values with spin–orbit coupling rest on a further run, with no atom moved and the spins started along c. All the others leave it out. In our tests on six compounds, our DFT code and VASP differed by 0.01 eV per atom on average in the coupling's effect on the formation energy.", "The hull is built from a list of measured and predicted phases of these elements, in the same method. Most of those were relaxed by a learned potential and then loosely by DFT, which in a few left the potential's cell as it was.", "The energies of the metals with a U, and of O₂, F₂ and Cl₂, each have a shift that is fitted to measured formation enthalpies.", "In our tests on fluorides of Cr and Co, the method favoured the metal's higher valence by about 0.2 eV per metal atom, which bears on the energy above the hull.", "A label such as F1 counts that element's sites, in the structure's order.", "The crystal's structure is within 0.1 Å of space group P-31c.", "The formation energy is relative to hcp Tl, Ti's fitted energy, V's fitted energy and F₂'s fitted energy.", "Our list of phases has no other structure of this formula, so none was compared.", "Its gap is called direct or indirect in the zone of the magnetic cell, which is twice as large as the crystal's primitive cell and folds its bands.", "In our tests on five chlorides and bromides, the gap in r²SCAN with a U was up to 1.5 eV too narrow. We have tested no fluoride, whose gap may be several eV too narrow.", "r²SCAN+U can choose the wrong magnetic order, or give one to a crystal that really has none.", "With a U, an order of the d orbitals can distort a crystal far more than it really does."], "caution": "Some of these results are doubtful; see the notes after them.", "values": {"formation_energy_eV_per_atom": -3.048, "energy_above_hull_meV_per_atom": 38, "band_gap_eV": 1.56, "gap_is_direct": true, "least_direct_gap_eV": 1.56, "density_g_per_cm3": 4.46, "volume_Å3_per_atom": 17.27, "magnetic_order": "antiferromagnetic", "kind_of_order_is_decided_in_this_method": true, "net_moment_μB_per_formula_unit": 0.0, "formation_energy_with_spin_orbit_eV_per_atom": -3.025, "band_gap_with_spin_orbit_eV": 1.53, "dimensions_of_bonding": 3, "is_polar": false, "nearest_neighbours_Å": {"Ti–F": 1.98, "V–F": 2.08, "Tl–F": 2.78}, "neighbours": {"Tl": "6 F (2 at 2.78 and 4 at 2.80 Å) [TlF₆ octahedron, angles 78 to 102°]", "Ti": "6 F (4 at 1.98 and 2 at 2.01 Å) [TiF₆ octahedron, angles 79 to 95°]", "V": "6 F (2 at 2.08, 2 at 2.09 and 2 at 2.10 Å) [VF₆ octahedron, angles 74 to 96°]", "F1": "1 Ti at 1.98 Å, 1 V at 2.10 Å (Ti–F–V 103°) and 1 Tl at 2.80 Å", "F2": "1 Ti at 1.98 Å, 1 V at 2.09 Å (Ti–F–V 102°) and 1 Tl at 2.80 Å", "F3": "1 Ti at 2.01 Å, 1 V at 2.08 Å (Ti–F–V 102°) and 1 Tl at 2.78 Å"}, "shortest_distances_of_other_pairs_Å": {"Ti–V": 3.17}, "lowest_mixture_of_other_formulas": [{"formula": "TlVF3", "space_group": "Pm-3m", "share_of_atoms": 0.556, "formation_energy_eV_per_atom": -2.61, "structure_is_by_analogy": true}, {"formula": "TiF3", "space_group": "C2/c", "share_of_atoms": 0.444, "formation_energy_eV_per_atom": -3.682, "structure_is_from": "the Materials Project"}], "energy_above_that_mixture_meV_per_atom": 38}, "structure": {"cell": {"a": 5.488, "b": 9.577, "c": 11.827, "beta": 90.19}, "sites": [["Tl", "4a", 0, 0, 0], ["Ti", "4e", 0, 0.3348, 0.25], ["V", "4e", 0, 0.6681, 0.25], ["F", "8f", 0.126, 0.4939, 0.1605], ["F", "8f", 0.1722, 0.1908, 0.1607], ["F", "8f", 0.1934, 0.184, 0.6579]], "relaxed_in": "r²SCAN+U (U = 1.4 eV on Ti and 1 eV on V)", "before_relaxation": {"source": "a calculated one from the Alexandria database", "space_group": "P-31c", "cell": {"a": 5.538, "c": 12.148}, "sites": [["Tl", "2b", 0, 0, 0], ["Ti", "2c", "1/3", "2/3", 0.25], ["V", "2d", "2/3", "1/3", 0.25], ["F", "12i", 0.0175, 0.3814, 0.1589]]}}, "notes_on_the_results": {"notes": ["The crystal's relaxation began in space group P-31c with 18 atoms in the primitive cell, and didn't keep that symmetry.", "Occupations of the d shells' natural orbitals, out of 1 for each spin, with U = 1.4 eV on Ti and 1 eV on V: Ti, majority 0.99, 0.19, 0.17, 0.10, 0.09 and minority 0.17 × 2, 0.09, 0.08, 0.06; V, majority 1.00 × 2, 0.99, 0.11 × 2 and minority 0.09 × 2, 0.04, 0.03 × 2.", "The electrons with a U may settle in several states, and this is the lowest that a search found in this cell. The orbitals with a U have less symmetry than the starting structure, and the atoms were free to follow."]}, "run_times": {"relaxation_and_ground_state": ["The learned potential PET-OMat, first guess at the structure, which DFT may not use (18 atoms): 10 s on 4 vCPUs (AMD EPYC).", "Our DFT code, r²SCAN+U single point, 10 runs (18 atoms): from 17 s (32 k-points, spin-polarised) to 1.9 min (30 k-points, spin-polarised, light settings) on 4 vCPUs (AMD EPYC), summing to 8.2 min.", "Our DFT code, r²SCAN+U single point, 22 runs (spin-polarised): from 10 s (18 atoms, 50 k-points, light settings) to 46 s (36 atoms, 20 k-points, light settings) on 16 vCPUs, summing to 9.4 min.", "Our DFT code, r²SCAN+U search for the lowest filling of the orbitals, 2 runs (18 atoms, 12 k-points, spin-polarised, light settings): 2.6 to 2.7 min each on 4 vCPUs (AMD EPYC).", "Our DFT code, r²SCAN+U search for the lowest filling of the orbitals (36 atoms, 6 k-points, spin-polarised, light settings): 14 s on 16 vCPUs (AMD EPYC).", "Our DFT code, r²SCAN+U relaxation, 5 runs (spin-polarised): from 34 s (18 atoms, 30 k-points, 3 steps) to 4.6 min (36 atoms, 60 k-points, 4 steps) on 16 vCPUs (AMD EPYC), summing to 9.4 min.", "Our DFT code, r²SCAN+U single point with band energies, 2 runs (36 atoms, 60 k-points, spin-polarised): 90 s (bands at 45 k-points) and 2.2 min (bands at 81 k-points) on 16 vCPUs (AMD EPYC).", "Our DFT code, r²SCAN+U+SOC single point with band energies (36 atoms, 12 k-points, bands at 14 k-points): 5.3 min on 16 vCPUs (AMD EPYC).", "Together these used 8.4 vCPU-hours."]}}